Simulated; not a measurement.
{"step": "CH2C(CH2)NCHCH* → CH2C(CH2)N* + C2H2*", "face": "NiSi(010)", "about": "Part of a network of reactions for the thermal atomic layer deposition of NiSi on itself. The slab was cut from the crystal at rev-vdW-DF2's lattice (a = 5.156, b = 3.364, c = 5.600 Å), and is 6.7 Å thick, with its lowest 40% of atoms held and Ni and Si outermost. In rev-vdW-DF2 its surface energy is 16% above that of the lowest face that was tried, (111), at chemical potentials midway between those of the film's equilibria with its two neighbouring solids. In rev-vdW-DF2's tests of this slab with Cl, CO and an adatom, a finer k-mesh than the energies' moved an energy of adsorption by up to 0.01 eV (0.9%), a wider cell (where the site was the same) by 0.05 eV (3.9%), and more held layers by 0.03 eV (2.3%), where the percentages are of those energies' mean size. Large adsorbates in the wide cell also shift the top atoms sideways, by up to 0.5 Å, which those tests don't cover. ", "method": "Plane-wave PAW DFT in our DFT code. rev-vdW-DF2 made the structures and vibrations, from starts that learned potentials proposed, and r²SCAN+rVV10, optB88-vdW and RPBE are single points on those structures. optB88-vdW is close kin to rev-vdW-DF2, so their agreement shows little, and RPBE has no dispersion, so it binds large fragments too weakly. A star marks what is adsorbed. Each fragment is alone in its cell on a clean face, where a film that grows is crowded and rough. Energies are electronic, with no zero-point energy unless they say so. The slab is Ni40Si40, with its lowest 32 atoms held, in a cell of 1.16 nm² by 22.5 Å, with a dipole correction. Its k-mesh is 2×2 shifted for structures and 3×3 shifted for energies, which are extrapolated from a Gaussian smearing of 0.2 eV. Each energy had a search for lower electronic states. rev-vdW-DF2's also tested for a magnet, and the other methods have spin only where it found one. Wavenumbers are with the slab held still, so by the reduced mass the stretch of a bond to one of its atoms is too low, by up to about half where that atom is much the lighter. Reactants and products are each at their lowest found, and apart, from runs that aren't among those timed here. Atoms count as bonded within 1.22 times the sum of their covalent radii plus 0.1 Å, and hollows of different stacking aren't told apart.", "search": "The learned potential PET-MAD began 18 scans and 40 guesses with the bonds half made, and refined the lowest, which it also tried at 24 other places. Another learned potential climbed from 32 copies of the lowest tops. DFT tried 1 of the lowest paths, and a lower one may exist. Moves between sites and conformers are taken to be faster than the step. One calculator jumped between all these structures, which is the likely cause of any warning on its trajectory's energy.", "known_errors": ["Against 15 barriers of small molecules on Ru, Rh, Ir and NiAl, derived from measurements (three are those of functionals that match molecular beams, one of them RPBE), the mean absolute error was 0.41 eV (46% of the mean size) in rev-vdW-DF2, 0.50 (55%) in r²SCAN+rVV10, 0.35 (39%) in optB88-vdW and 0.16 (18%) in RPBE. On average rev-vdW-DF2 put the 7 from the gas 0.56 eV (77%) too low, the 5 splittings on the surface 0.29 eV (31%) too low and the 3 recombinations 0.28 eV (22%) too high. In rev-vdW-DF2, 29 differences between them of over 0.2 eV (0.87 on average) were 58% off, and 86% had the right sign. So rev-vdW-DF2 missed our pass mark (0.2 eV and 25%, with differences under 50% off and 85% right in sign). RPBE met it. Trends between faces are barely tested. No measured case had a halogen, a precursor or a large ligand, or was on Mo or a silicide.", "A random 162 steps were searched again on PET-MAD alone, about three times as hard and from another seed. In rev-vdW-DF2 its top was over 0.1 eV lower (about 14% of a typical barrier) in 24, and that much higher in 11. Only 10 of the lower ones were converged saddles that lead to the products, and those were at most 0.5 eV lower.", "As a test of the program alone, VASP made r²SCAN+rVV10 single points on the same structures for 1099 steps of smaller fragments without spin. Its barriers differed from our DFT code's by a mean 0.004 eV (0.6% of their mean size), and by at most 0.03."], "outcome": "The top is a saddle that was converged on DFT's forces, with a negative curvature along its mode. DFT relaxations from its two sides gave the structures before and after it. Those could stop at 0.05 eV/Å, so either may be a shelf and no true minimum.", "top_above_the_reactants_eV": {"rev-vdW-DF2": 0.8, "r²SCAN+rVV10": 0.81, "optB88-vdW": 0.77, "RPBE": 0.85, "range": "0.08 eV, 10% of their mean size (0.04 eV without RPBE)"}, "reaction_energy_eV": {"rev-vdW-DF2": -0.18, "r²SCAN+rVV10": -0.22, "optB88-vdW": -0.2, "RPBE": -0.23, "range": "0.05 eV, 24% of their mean size (0.04 eV without RPBE)", "signs": "agree"}, "rates": {"about": "By transition-state theory, at kT/h over the highest in free energy of the top and the two sides, with no tunnelling, diffusion or count of equivalent paths. Where two fragments meet, a constant is per site, and is to be multiplied by both coverages. The adsorbate's atoms vibrate harmonically on a rigid slab, with imaginary modes and those under 50 cm⁻¹ raised to that, which understates the entropy of what is loosely bound.", "°C": [200, 300, 400], "forward": {"rev-vdW-DF2_zero_point_change_to_the_top_eV": -0.07, "rev-vdW-DF2_prefactor_over_the_top_at_300_°C_per_s": "2.4e+12", "log10_rate_constant_per_s": {"rev-vdW-DF2": [4.7, 6.0, 7.0], "r²SCAN+rVV10": [4.5, 5.9, 6.9], "optB88-vdW": [4.9, 6.3, 7.2], "RPBE": [4.1, 5.5, 6.6], "range": [0.8, 0.8, 0.6], "range_without_RPBE": [0.4, 0.4, 0.3]}}, "backward": {"rev-vdW-DF2_zero_point_change_to_the_top_eV": -0.01, "rev-vdW-DF2_prefactor_over_the_top_at_300_°C_per_s": "3.4e+12", "log10_rate_constant_per_s": {"rev-vdW-DF2": [2.1, 4.0, 5.2], "r²SCAN+rVV10": [1.5, 3.5, 4.8], "optB88-vdW": [2.2, 4.0, 5.3], "RPBE": [1.0, 3.0, 4.5], "range": [1.2, 1.0, 0.8], "range_without_RPBE": [0.7, 0.5, 0.5]}}}, "in_rev-vdW-DF2": {"apart": {"CH2C(CH2)NCHCH*": "C to 1 Ni and 1 Si; N to 1 Si; C to 1 Si; C to 1 Ni", "CH2C(CH2)N*": "C to 1 Si; C to 1 Ni; N to 2 Si", "C2H2*": "C to 1 Ni and 1 Si (×2)"}, "along_the_path": {"before": {"eV_against_the_top_on_the_structures_mesh": -0.42, "parting_C3–N5_Å": 1.52, "bonded": "C to 1 Ni and 1 Si; C to 1 Si (×2); N to 1 Si; C to 1 Ni"}, "top": {"eV_against_the_top_on_the_structures_mesh": 0.0, "parting_C3–N5_Å": 2.08, "bonded": "C to 1 Ni and 1 Si; C to 1 Si (×2); N to 1 Si; C to 1 Ni"}, "after": {"eV_against_the_top_on_the_structures_mesh": -0.47, "parting_C3–N5_Å": 3.26, "bonded": "C to 1 Si (×3); N to 1 Si; C to 1 Ni"}}, "at_the_top": {"bonds_to_the_slab_Å": {"C1–Si(s)": [1.92], "C1–Ni(s)": [2.08], "C3–Si(s)": [1.89], "N5–Si(s)": [1.76], "C7–Si(s)": [1.96], "C10–Ni(s)": [2.11]}, "own_bonds_Å": {"C1–C3": 1.43, "N5–C6": 1.35, "C6–C7": 1.51, "C6–C10": 1.42}, "bader_charge_e": -2.81, "bader_charges_e": {"C1": -0.77, "C3": -0.56, "N5": -1.39, "C6": 0.48, "C7": -0.59, "C10": -0.17}, "work_function_eV": {"clean": 5.01, "with_it": 4.53}, "d_band_centre_of_the_bonded_atoms_when_clean_eV": -1.77, "largest_move_of_a_slab_atom_Å": 0.35, "wavenumbers_cm-1": "247i 160 220 242 320 325 408 430 453 458 496 588 606 669 690 733 767 827 869 919 1009 1056 1070 1102 1170 1215 1239 1350 1392 1452 2946 2967 3004 3025 3032 3101", "structure_Å": "C1 0.00 0.00 1.38; H2 0.50 -0.24 2.33; C3 -1.10 0.91 1.47; H4 -1.55 1.02 2.47; N5 -0.75 2.95 1.44; C6 -1.81 3.70 1.81; C7 -1.67 5.21 1.82; H8 -0.63 5.50 2.03; H9 -2.34 5.64 2.58; C10 -3.09 3.15 2.10; H11 -3.80 3.84 2.57; H12 -3.14 2.14 2.50; Si(s) -0.02 -1.42 0.09; Ni(s) 1.51 0.22 -0.03; Si(s) -2.21 1.13 -0.04; Si(s) 0.13 3.50 0.03; Si(s) -2.21 6.01 0.11; Ni(s) -3.78 2.82 0.14"}}, "run_times": ["a search for a fragment's poses with the learned potential PET-MAD (92 atoms): 1,069 s on 16 vCPUs (Intel Xeon).", "a search for a step's saddles with the learned potential PET-MAD (92 atoms): 1,504 s on 16 vCPUs (Intel Xeon).", "rev-vdW-DF2 search for a saddle and its ends in our DFT code, with the learned potential PET-MAD choosing the steps (92 atoms): 353 s on 16 vCPUs (AMD EPYC).", "rev-vdW-DF2 relaxation of a slab in our DFT code (80 atoms): 40 s on 16 vCPUs (Intel Xeon).", "rev-vdW-DF2 single point on a slab in our DFT code, with a search for lower electronic states, 3 runs (80 to 92 atoms): 25 to 915 s each on 16 vCPUs (AMD EPYC, Intel Xeon).", "r²SCAN+rVV10 single point on a slab in our DFT code, with a search for lower electronic states, 2 runs (80 to 92 atoms): 167 to 243 s each on 16 vCPUs (Intel Xeon).", "optB88-vdW single point on a slab in our DFT code, with a search for lower electronic states, 2 runs (80 to 92 atoms): 48 to 60 s each on 16 vCPUs (AMD EPYC, Intel Xeon).", "RPBE single point on a slab in our DFT code, with a search for lower electronic states, 2 runs (80 to 92 atoms): 28 to 90 s each on 16 vCPUs (AMD EPYC, Intel Xeon).", "searches for saddles and their ends with a learned potential, and not DFT (92 atoms): 16 s on one shared H100.", "rev-vdW-DF2 force constants of an adsorbate by finite differences in our DFT code, 2 runs (92 atoms): 514 to 834 s each on 16 vCPUs (AMD EPYC, Intel Xeon)."]}